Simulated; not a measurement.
{"formula": "CsRbSnTe3", "space_group": "P-1", "property": "Mössbauer parameters", "of": {"nucleus": "119Sn"}, "method": {"name": "r²SCAN+rVV10", "program": "dft", "known_error": "In our tests its isomer shifts missed 27 measured ones by 0.12 mm/s on average, and its splittings were typically a quarter off, and too large for tin(II)."}, "notes": ["The parameters are for atoms at rest. Velocities are for the γ ray of 23.87 keV. The splitting has the sign of eQVzz, for the excited level's tabulated quadrupole moment Q of −132 mb (Stone, IAEA, INDC(NDS)-0833, 2021).", "The isomer shift is against CaSnO₃ or SnO₂, from the density at the nucleus by a straight line that is fitted to the measured shifts of 27 sites. How well it ranks similar crystals hasn't been tested.", "Spin–orbit coupling is left out, which can move the gradients at and beside Sn and Te. In our tests it moved some heavy elements' by next to nothing, and Bi's in Bi₂Se₃ by over half.", "Where the asymmetry is near 1, the signs and Vzz's axis say little.", "The remaining notes are on the crystal's structure and ground state.", "The gap in r²SCAN+rVV10 is typically 20 to 30% too narrow, by our tests.", "With spin–orbit coupling a gap in r²SCAN+rVV10 is usually too narrow, so it needn't be nearer the real one than the gap without."], "values": {"sites": {"Sn": {"isomer_shift_mm_per_s": 1.75, "quadrupole_splitting_mm_per_s": -1.01, "Vzz_1e21_V_per_m2": 10.7, "asymmetry": 0.93, "Vzz_axis": "at 82° to its shortest bond (to Te)"}}}, "structure": {"cell": {"a": 7.667, "b": 8.375, "c": 9.651, "alpha": 74.46, "beta": 73.39, "gamma": 66.71}, "sites": [["Cs", "2i", 0.1367, 0.4753, 0.1803], ["Rb", "2i", 0.3967, 0.8002, 0.3865], ["Sn", "2i", 0.1437, 0.937, 0.809], ["Te", "2i", 0.1334, 0.1886, 0.5658], ["Te", "2i", 0.2335, 0.0418, 0.0308], ["Te", "2i", 0.3529, 0.5998, 0.7756]], "relaxed_in": "r²SCAN+rVV10", "starting_structure": "a calculated one from the Open Quantum Materials Database"}, "ground_state": {"method": "r²SCAN+rVV10", "program": "dft", "energy_above_hull_meV_per_atom": 14, "magnetic_order": "none"}, "notes_on_the_results": {"notes": ["By Löwdin's projections, Sn's valence shell holds 1.34 s and 2.28 p electrons, of which the p orbital along the axis of Vzz holds 0.73 electrons, and the two across it 0.77 each on average. These counts move charge from anions to cations, so they compare only between sites with like neighbours, and to about 0.03 electron. In our tests an imbalance of under 0.2 electron followed the gradient poorly. In a few test crystals an s electron was worth about +3.6 mm/s of shift, and a p electron −0.4."]}, "run_times": {"this_property": ["r²SCAN+rVV10 single point with electric field gradients (12 atoms, 80 k-points): 10 s on 16 vCPUs (AMD EPYC).", "r²SCAN+rVV10 single point (12 atoms, 80 k-points): 24 s on 16 vCPUs (Intel Xeon).", "Together these used 9.1 vCPU-minutes."]}}